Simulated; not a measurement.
{"formula": "Zr4TiZn", "space_group": "Cmmm", "property": "electric field gradients and quadrupole couplings", "method": {"name": "r²SCAN", "program": "dft", "known_error": "In our tests on 74 crystals, none a known magnet or with a U, 83 quadrupole couplings lay typically 10% from the measured ones, but small ones can be far off, and in four salts with nearly degenerate d orbitals Fe's Mössbauer splittings were mostly 1.6 to 3 times too large."}, "notes": ["The gradients are for atoms at rest. Vzz is the tensor's principal value of largest size. A coupling is the size of eQVzz/h, for the isotope's tabulated quadrupole moment Q (Stone, IAEA, INDC(NDS)-0833, 2021). A site's number counts its element's sites in the structure's order.", "The gradients are those of the magnetic state, whose order, uneven filling of the orbitals or slight distortion can give a site a gradient or an asymmetry that the structure's symmetry forbids. Where it makes a site's atoms differ, the largest is given. An NQR line leaves out the hyperfine field of that order, which would split it.", "The remaining notes are on the crystal's structure and ground state.", "r²SCAN can give a metal moments that are too large, or that the real one lacks, and can choose the wrong order."], "caution": "Some of these results are doubtful; see the notes after them.", "structure": {"cell": {"a": 4.668, "b": 11.551, "c": 4.665}, "sites": [["Zr", "4i", 0, 0.3399, 0], ["Zr", "4j", 0, 0.1575, 0.5], ["Ti", "2a", 0, 0, 0], ["Zn", "2c", 0.5, 0, 0.5]], "relaxed_in": "r²SCAN", "starting_structure": "a calculated one from the Alexandria database"}, "values": {"sites": {"Zr1": {"Vzz_1e21_V_per_m2": 1.26, "asymmetry": 0.95, "isotope": "91Zr", "quadrupole_coupling_size_MHz": 5.36, "highest_NQR_line_MHz": 1.43}, "Zr2": {"Vzz_1e21_V_per_m2": 1.43, "asymmetry": 0.13, "isotope": "91Zr", "quadrupole_coupling_size_MHz": 6.07, "highest_NQR_line_MHz": 1.81}, "Ti": {"Vzz_1e21_V_per_m2": -1.19, "asymmetry": 0.22, "isotope": "49Ti", "quadrupole_coupling_size_MHz": 7.09, "highest_NQR_line_MHz": 1.51}, "Zn": {"Vzz_1e21_V_per_m2": 1.4, "asymmetry": 0.17, "Vzz_axis": "along b", "isotope": "67Zn", "quadrupole_coupling_size_MHz": 4.12, "highest_NQR_line_MHz": 1.23}}}, "ground_state": {"method": "r²SCAN", "program": "dft", "energy_above_hull_meV_per_atom": 50, "magnetic_order": "ferromagnetic"}, "notes_on_the_results": {"notes": ["At Zr1, Zr2 and Ti, a coarser mesh of k-points may change the gradient by up to a quarter, or by 0.04 × 10²¹ V/m² where it is small.", "Where the asymmetry is near 1, Vzz's sign and axis say little."]}, "run_times": {"this_property": ["r²SCAN single point with electric field gradients, 2 runs (6 atoms, spin-polarised): 21 s (1,440 k-points) and 92 s (3,240 k-points) on 16 vCPUs."]}}